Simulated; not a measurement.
{"formula": "Bi3GaO6", "space_group": "P2_1/c", "property": "relaxed structure and formation energy", "method": {"name": "r²SCAN", "program": "dft", "known_error": "On oxides and halides in our tests, it missed measured formation enthalpies by 0.07 eV per atom and volumes by 1% on average. Its competing phases and elements may have used any of our builds. Put on one zero, their energies agreed within 0.13 meV per atom in nine of ten, but about one magnetic run in fifty ended in another state."}, "notes": ["A learned potential took the relaxation's first steps, and DFT finished it. No distortion of lower symmetry was looked for, except any that an order of spins or orbitals brings, so the crystal may be unstable against one.", "The values with spin–orbit coupling rest on a further run, with no atom moved. All the others leave it out. In our tests on four compounds of Pb, formation energies lay 0.12 eV per atom below measured enthalpies on average without the coupling, and 0.03 below with it.", "The hull is built from a list of measured and predicted phases of these elements, in the same method. Most of those were relaxed by a learned potential and then loosely by DFT, which in a few left the potential's cell as it was.", "Without spin–orbit coupling, which lowers free atoms of Tl, Pb, Bi and Po, the cohesive energy is too high.", "A label such as Bi1 counts that element's sites, in the structure's order.", "The formation energy is relative to rhombohedral Bi, α-Ga and O₂ molecules.", "With spin–orbit coupling a gap in r²SCAN is usually too narrow, so it needn't be nearer the real one than the gap without."], "structure": {"cell": {"a": 5.528, "b": 6.167, "c": 9.735, "beta": 123.3}, "sites": [["Bi", "2a", 0, 0, 0], ["Bi", "4e", 0.224, 0.038, 0.7351], ["Ga", "2d", 0.5, 0, 0.5], ["O", "4e", 0.1436, 0.157, 0.4604], ["O", "4e", 0.2692, 0.7195, 0.4229], ["O", "4e", 0.4046, 0.0608, 0.2731]], "relaxed_in": "r²SCAN", "before_relaxation": {"source": "a calculated one from the Alexandria database", "space_group": "P2_1/c", "cell": {"a": 5.59, "b": 6.231, "c": 9.887, "beta": 123.54}, "sites": [["Bi", "2a", 0, 0, 0], ["Bi", "4e", 0.2168, 0.0467, 0.7273], ["Ga", "2d", 0.5, 0, 0.5], ["O", "4e", 0.1515, 0.1578, 0.4685], ["O", "4e", 0.2447, 0.7277, 0.415], ["O", "4e", 0.3982, 0.0683, 0.2731]]}}, "values": {"formation_energy_eV_per_atom": -1.376, "energy_above_hull_meV_per_atom": 116, "cohesive_energy_eV_per_atom": 4.05, "band_gap_eV": 2.55, "gap_is_direct": false, "least_direct_gap_eV": 2.56, "density_g_per_cm3": 9.49, "volume_Å3_per_atom": 13.87, "magnetic_order": "none", "formation_energy_with_spin_orbit_eV_per_atom": -1.237, "band_gap_with_spin_orbit_eV": 2.15, "least_direct_gap_with_spin_orbit_eV": 2.27, "dimensions_of_bonding": 3, "is_polar": false, "nearest_neighbours_Å": {"Ga–O": 2.0, "Bi–O": 2.19}, "neighbours": {"Bi1": "6 O (2 at 2.36, 2 at 2.38 and 2 at 2.42 Å) [BiO₆ octahedron, angles 81 to 99°]", "Bi2": "6 O at 2.19 to 2.73 Å [2 more O at 3.10 to 3.15 Å]", "Ga": "6 O (2 at 2.00 and 4 at 2.03 Å) [GaO₆ octahedron, angles 87 to 93°]", "O1": "1 Ga at 2.03 Å and 3 Bi (1 at 2.22, 1 at 2.36 and 1 at 2.57 Å)", "O2": "1 Ga at 2.03 Å and 3 Bi (1 at 2.33, 1 at 2.42 and 1 at 2.73 Å)", "O3": "1 Ga at 2.00 Å and 3 Bi (1 at 2.19, 1 at 2.38 and 1 at 2.62 Å)"}, "shortest_distances_of_other_pairs_Å": {"Bi–Ga": 3.35, "Bi–Bi": 3.43}, "lowest_mixture_of_other_formulas": [{"formula": "Bi2O3", "space_group": "P2_1/c", "share_of_atoms": 0.625, "formation_energy_eV_per_atom": -1.284, "structure_is_from": "the Materials Project"}, {"formula": "Bi2Ga4O9", "space_group": "Pbam", "share_of_atoms": 0.375, "formation_energy_eV_per_atom": -1.841, "structure_is_from": "the Materials Project"}], "energy_above_that_mixture_meV_per_atom": 116}, "notes_on_the_results": {"notes": ["Through its 6 O, Bi1 shares faces with 2 Bi, and corners with 6 Bi (Bi–O–Bi 92 to 113°) and 6 Ga. Through its 6 O, Bi2 shares a face with 1 Bi, edges with 1 Bi and 2 Ga, and corners with 7 Bi (Bi–O–Bi 92 to 123°) and 2 Ga. Through its 6 O, Ga shares edges with 4 Bi, and corners with 10 Bi.", "Another structure of this formula, one from Alexandria in space group Cmc2_1, lies 58 meV per atom below the crystal. That structure has a formation energy of −1.434 eV per atom and 15.3 Å³ per atom, and is listed with 20 atoms in its primitive cell. On its own mesh of k-points, that structure's gap is 3.0 eV in r²SCAN.", "No moments survive from a start with parallel spins.", "The band gap is indirect, from a point near k = (0.5, 0.43, 0) to a point near k = (0.43, 0.33, 0). At their nearest, the two edges' k-points lie 0.14 Å⁻¹ apart. The least direct gap lies at a point near k = (0.47, 0.39, −0.01). Here k is in the reciprocal axes of the conventional cell.", "Without spin–orbit coupling, a wide gap in r²SCAN of an oxide of Bi is typically within about 10% of the measured edge of absorption."]}, "run_times": {"relaxation_and_ground_state": ["The learned potential PET-MAD, first guess at the structure, which DFT may not use (20 atoms): 16 s on 4 vCPUs (AMD EPYC).", "r²SCAN single point, 2 runs (20 atoms): 11 s (24 k-points) and 18 s (36 k-points, spin-polarised) on 4 vCPUs (AMD EPYC).", "r²SCAN single point (20 atoms, 140 k-points): 13 s on 16 vCPUs (AMD EPYC).", "r²SCAN relaxation (20 atoms, 36 k-points, 6 steps): 10 s on 16 vCPUs (AMD EPYC).", "r²SCAN single point with band energies, 3 runs (20 atoms, 36 k-points): from 10 s (bands at 75 k-points) to 14 s (bands at 97 k-points) on 16 vCPUs (AMD EPYC), summing to 37 s.", "r²SCAN+SOC single point with band energies, 2 runs (20 atoms, 24 k-points): 17 s (with a search for the band edges over many further k-points) and 24 s (bands at 16 k-points) on 16 vCPUs (AMD EPYC).", "Together these used 30 vCPU-minutes."]}}